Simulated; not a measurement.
{"formula": "Pr2O2Te", "space_group": "I4/mmm", "property": "point defect", "of": {"defect": "Pr vacancy"}, "method": {"name": "HSE06 supercell at one k-point, with the atoms held where r²SCAN left them after a search in PBEsol, and corrected for its size", "program": "VASP 6.6.1, with our DFT code for the band gap and the permittivities, and pydefect 0.10.1 for the correction", "known_error": "This sort of defect wasn't checked systematically, but donors' levels deeper than 0.1 eV were 0.3 eV from measured ones on average, and anion vacancies' 0.5 eV; it binds localised holes less deeply than our study in r²SCAN, by up to 2 eV in the widest gaps."}, "notes": ["Charges from +1 to −3 were calculated, in a supercell of 60 atoms whose images lie 11.6 Å apart. There, at one mean-value k-point, away from Γ, VASP relaxed 19 defect structures with PBEsol, and then, with r²SCAN, the best at each charge that the defect held. A relaxation stops, often at its first step in the second functional, once it is predicted to gain under 4 meV more in the first or 8 meV in the second, and that gain is counted. One that runs out of steps may have up to 50 meV left. The size correction (after Kumagai and Oba) uses a static permittivity of 14 to 23 by axis.", "At a charge of −1 or above, the vacancy's holes can bond the anions around it in many ways. So further starting structures brought those anions together, or moved one towards the empty site. The most promising new structures, if any, were also relaxed in r²SCAN, and count where it finds them clearly lower. A still lower one isn't ruled out. A real Pr ion may take a hole itself, and turn tetravalent, so a state or level that has holes on other atoms may not be real.", "The remaining notes are on the crystal's structure and ground state.", "Pr is calculated as trivalent, with its 4f electrons held in the core, so their moment and levels are left out. Its PAW file is pslibrary's, regenerated with an added f projector that was set by agreement with VASP.", "Pr's filled 4f level can really lie above the anions' bands, and narrow the gap greatly.", "The gap in r²SCAN is usually too narrow, unless a real 4f level lies inside it.", "With spin–orbit coupling a gap in r²SCAN is usually too narrow, so it needn't be nearer the real one than the gap without.", "The ground state's values with spin–orbit coupling are our DFT code's without it, plus the changes that VASP finds in r²SCAN, since our DFT code can't add it with our PAW files that hold 4f electrons in the core."], "caution": "Some of these results are doubtful; see the notes after them.", "values": {"host_band_gap_eV": 2.36, "stable_charges": null, "transition_levels": [{"charges": "0/-1", "above_valence_band_eV": null, "below_conduction_band_eV": null}, {"charges": "-1/-2", "above_valence_band_eV": null, "below_conduction_band_eV": null}, {"charges": "-2/-3", "above_valence_band_eV": 0.55, "below_conduction_band_eV": 1.81}]}, "structure": {"cell": {"a": 4.097, "c": 13.063}, "sites": [["Pr", "4e", 0, 0, 0.3406], ["O", "4d", 0, 0.5, 0.25], ["Te", "2a", 0, 0, 0]], "relaxed_in": "r²SCAN", "starting_structure": "a measured one from the Crystallography Open Database"}, "ground_state": {"method": "r²SCAN", "program": "our DFT code", "energy_above_hull_meV_per_atom": 0, "magnetic_order_without_4f_moments": "none"}, "notes_on_the_results": {"notes": ["VASP then ran HSE06 on two of the defect's structures and on the perfect cell, with the atoms held. Those are the states that were stable in r²SCAN or might become so, and the hybrid hasn't tested any other charge. The valence-band top is the perfect cell's highest level, moved by r²SCAN's step from its k-point to the true top, and the gap of 2.4 eV is HSE06's by our DFT code. These values leave out spin–orbit coupling, which narrows the ground state's gap by 0.12 eV. The 4f electrons of Pr are held in the core, so any band edge, level or trapping that they would bring is left out.", "As the Fermi level rises through the gap, the defect's charge seems to go from 0 to −1, then −2, then −3. (0/−1) isn't settled: at a charge of 0, a further hole may well be held like the one before it, but this method can't show by how much. (−1/−2) isn't settled: at a charge of −1, a further hole may well be held like the one before it, but this method can't show by how much. (−2/−3) lies 0.55 eV above the valence-band top and 1.81 eV below the conduction-band bottom. It isn't known whether the defect can turn positive.", "Counting from the valence-band top, the study from r²SCAN's energies, in the same gap, has (0/−1) not settled; (−1/−2) not settled; (−2/−3) at 0.57 eV. That study's energy at a charge of −2 isn't plain r²SCAN's, whose self-interaction tends to spread a carrier. The trapped hole's energy is taken from its orbital, as calculated in the same structure without that carrier. Not all of that study's levels are settled.", "At a charge of −3, its 4 nearest O (at first 2.37 Å away) move about 0.25 Å outwards. At a charge of −2, with one unpaired electron and 71% of the atoms' spin on two Te, its 4 nearest O (at first 2.37 Å away) move about 0.25 Å outwards.", "With self-interaction taken out, the study in r²SCAN traps a hole 0.57 eV from the valence-band top, at a charge of −2. Methods can differ by half an eV or more on such a carrier, even on one structure.", "The remaining notes are on the crystal's structure and ground state.", "The ground state's band edges weren't searched for again with spin–orbit coupling, so its gap with that may be too wide."]}, "run_times": {"this_property": ["Our DFT code, r²SCAN single point (5 atoms, 100 k-points): 9 s on 4 vCPUs (Intel Xeon).", "Our DFT code, HSE06 single point with band energies (5 atoms, 147 k-points, bands at 4 k-points): 44 s on 16 vCPUs (AMD EPYC).", "Our DFT code, r²SCAN single point with band energies (5 atoms, 147 k-points, bands at 4 k-points): 11 s on 4 vCPUs (Intel Xeon).", "Our DFT code, r²SCAN DFPT Γ-point phonons, permittivity and Born charges with their ground state (5 atoms, 147 k-points, 256-point k-mesh for the field's response in a reduced basis, 1,872-point k-mesh for the sum of the electric susceptibility): 3.2 min on 4 vCPUs (Intel Xeon).", "pydefect, finite-size charge corrections, 24 runs: 2 to 4 s each on 4 vCPUs, summing to 64 s.", "Its runs, timed or not, include those on the perfect crystal, and the semilocal search for the defect's structures."]}}